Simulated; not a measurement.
{"material": "amorphous Fe₈₂B₁₃Nb₅", "nominal_atomic_percent": {"B": 13.0, "Fe": 82.0, "Nb": 5.0}, "how_its_cells_were_made": "The learned potential PET-OMat-S 1.0 cooled 4 melts of about 100 atoms (starting temperature 2400 to 2600 K) at 67 to 71 K/ps, with its pressure corrected to DFT's, to 45% of their starting temperature, and then to 300 K in a few ps. VASP, in r²SCAN at one k-point, with collinear spin from a ferromagnetic start, then relaxed each glass's atoms and volume at 0 K. So fast a quench leaves more disorder than a real glass has, and the composition may really crystallise or unmix.", "cell": "Number 2 of 4. One cell's values scatter about the glass's.", "atoms_in_the_cell": {"B": 13, "Fe": 82, "Nb": 5}, "structure": {"method": "A learned potential's quench, relaxed in r²SCAN by VASP.", "cubic_cell_side_angstrom": 10.457, "positions_angstrom": {"B": [[9.64, 7.35, 9.57], [1.71, 7.83, 1.11], [6.62, 9.09, 7.82], [7.57, 7.76, 4.02], [9.37, 2.94, 2.39], [2.58, 0.73, 7.63], [8.26, 4.03, 6.01], [10.23, 10.15, 5.76], [6.47, 4.02, 5.44], [2.72, 2.39, 6.98], [6.81, 5.8, 9.35], [2.99, 5.03, 6.09], [0.63, 6.65, 4.32]], "Fe": [[1.13, 6.2, 6.38], [0.05, 6.38, 0.75], [2.93, 2.91, 5.0], [5.15, 6.59, 0.08], [7.82, 7.09, 0.34], [3.91, 0.65, 5.93], [2.63, 6.21, 10.44], [1.52, 1.01, 5.81], [2.79, 4.42, 8.09], [0.18, 4.51, 2.4], [0.48, 2.67, 4.0], [9.1, 0.9, 2.37], [6.94, 7.92, 6.03], [1.97, 10.01, 1.53], [7.71, 9.02, 2.3], [8.44, 9.81, 6.84], [9.31, 3.58, 7.93], [6.68, 0.62, 8.62], [1.01, 3.72, 6.51], [4.76, 0.13, 0.16], [9.33, 5.66, 6.98], [1.24, 4.17, 0.21], [0.55, 0.12, 3.72], [7.02, 5.08, 7.36], [8.92, 9.35, 9.19], [6.82, 6.59, 2.41], [0.93, 8.57, 5.43], [3.64, 8.47, 10.29], [2.45, 9.12, 7.12], [7.3, 3.22, 9.2], [3.05, 6.88, 7.93], [9.29, 6.93, 2.94], [6.26, 4.39, 3.25], [5.06, 4.8, 8.77], [7.34, 2.67, 1.86], [4.95, 5.98, 6.34], [7.64, 0.78, 4.32], [9.42, 2.94, 0.2], [6.96, 2.42, 6.79], [2.58, 1.37, 3.3], [4.22, 4.77, 4.34], [4.54, 9.78, 8.22], [6.37, 0.53, 2.08], [4.69, 3.53, 6.57], [4.61, 8.51, 6.17], [6.49, 9.02, 9.94], [8.21, 3.16, 4.13], [9.01, 9.35, 4.21], [8.82, 5.26, 9.61], [2.92, 9.5, 4.35], [2.41, 10.44, 9.5], [2.47, 3.7, 2.38], [3.78, 4.04, 0.16], [5.2, 7.13, 4.08], [5.54, 7.3, 8.28], [10.36, 7.96, 7.61], [8.98, 1.33, 8.59], [7.91, 0.7, 0.24], [2.88, 6.99, 4.88], [4.19, 10.37, 2.52], [1.14, 8.33, 9.62], [1.89, 6.13, 2.46], [8.41, 4.88, 1.88], [0.44, 10.33, 7.79], [0.13, 0.47, 10.34], [9.78, 4.95, 4.7], [0.7, 5.73, 8.79], [6.21, 0.1, 6.29], [1.7, 4.84, 4.43], [2.97, 1.73, 0.69], [4.38, 5.62, 2.1], [5.98, 9.41, 4.09], [5.56, 8.51, 1.59], [7.45, 5.78, 4.82], [0.73, 1.99, 1.67], [7.94, 7.36, 8.2], [1.0, 8.24, 3.08], [4.67, 2.89, 2.19], [5.7, 2.27, 0.17], [9.31, 7.4, 5.43], [6.33, 4.61, 0.66], [3.43, 7.97, 2.36]], "Nb": [[4.34, 2.0, 8.57], [1.12, 2.27, 8.74], [5.5, 2.06, 4.36], [9.87, 8.93, 1.16], [9.52, 1.85, 6.07]]}}, "density": {"method": "The volume that VASP's r²SCAN gave after the learned potential's quench.", "known_error": "Against 31 measured amorphous metals it was 3% high on average, and its root-mean-square error in a change was 9%.", "g_per_cm3": 7.53}}